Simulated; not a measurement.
{"formula": "TlPbAs3S6", "space_group": "Fdd2", "property": "electric field gradients and quadrupole couplings", "method": {"name": "r²SCAN", "program": "dft", "known_error": "In our tests on 74 crystals, 83 quadrupole couplings of various elements lay typically 10% from the measured ones, and within 25% four times in five, though small ones can be far off."}, "notes": ["The gradients are for atoms at rest. Vzz is the tensor's principal value of largest size. A coupling is the size of eQVzz/h, for the isotope's tabulated quadrupole moment Q (Stone, IAEA, INDC(NDS)-0833, 2021). A site's number counts its element's sites in the structure's order.", "Spin–orbit coupling is left out, which can move the gradients at and beside Tl and Pb. In our tests it moved some heavy elements' by next to nothing, and Bi's in Bi₂Se₃ by over half.", "We haven't compared a gradient at Tl and Pb with measurement, so the known error doesn't cover it.", "The remaining notes are on the crystal's structure and ground state.", "Without spin–orbit coupling, the gap in r²SCAN of a compound of Pb, Bi or Po can be far wider than the real one, as it is in PbTe and Bi₂Te₃.", "With spin–orbit coupling a gap in r²SCAN is usually too narrow, so it needn't be nearer the real one than the gap without."], "caution": "Some of these results are doubtful; see the notes after them.", "structure": {"cell": {"a": 15.639, "b": 48.373, "c": 5.969}, "sites": [["Tl", "16b", 0.0439, 0.2173, 0], ["Pb", "16b", 0.0215, 0.1224, 0.063], ["As", "16b", 0.0113, 0.0333, 0.1688], ["As", "16b", 0.0504, 0.1671, 0.5677], ["As", "16b", 0.0957, 0.0756, 0.6033], ["S", "16b", 0.0019, 0.4595, 0.041], ["S", "16b", 0.0307, 0.3706, 0.0077], ["S", "16b", 0.0445, 0.2974, 0.9732], ["S", "16b", 0.1051, 0.4955, 0.6641], ["S", "16b", 0.1095, 0.3316, 0.5018], ["S", "16b", 0.1166, 0.4181, 0.5122]], "relaxed_in": "r²SCAN", "starting_structure": "a measured one from the Crystallography Open Database"}, "values": {"sites": {"Tl": {"Vzz_1e21_V_per_m2": -6.38, "asymmetry": 0.82}, "Pb": {"Vzz_1e21_V_per_m2": -7.77, "asymmetry": 0.53}, "As1": {"Vzz_1e21_V_per_m2": -15.7, "asymmetry": 0.19, "Vzz_axis": "at 48° to its shortest bond (to S)", "isotope": "75As", "quadrupole_coupling_size_MHz": 118, "highest_NQR_line_MHz": 59.4}, "As2": {"Vzz_1e21_V_per_m2": -19.4, "asymmetry": 0.28, "Vzz_axis": "at 58° to its shortest bond (to S)", "isotope": "75As", "quadrupole_coupling_size_MHz": 146, "highest_NQR_line_MHz": 73.8}, "As3": {"Vzz_1e21_V_per_m2": -17.9, "asymmetry": 0.19, "Vzz_axis": "at 42° to its shortest bond (to S)", "isotope": "75As", "quadrupole_coupling_size_MHz": 135, "highest_NQR_line_MHz": 67.7}, "S1": {"Vzz_1e21_V_per_m2": -16.4, "asymmetry": 0.59, "isotope": "33S", "quadrupole_coupling_size_MHz": 27.6, "highest_NQR_line_MHz": 14.6}, "S2": {"Vzz_1e21_V_per_m2": 14.5, "asymmetry": 0.37, "isotope": "33S", "quadrupole_coupling_size_MHz": 24.4, "highest_NQR_line_MHz": 12.5}, "S3": {"Vzz_1e21_V_per_m2": -16.3, "asymmetry": 0.39, "isotope": "33S", "quadrupole_coupling_size_MHz": 27.3, "highest_NQR_line_MHz": 14.0}, "S4": {"Vzz_1e21_V_per_m2": -16.8, "asymmetry": 0.26, "isotope": "33S", "quadrupole_coupling_size_MHz": 28.2, "highest_NQR_line_MHz": 14.2}, "S5": {"Vzz_1e21_V_per_m2": 14.7, "asymmetry": 0.02, "isotope": "33S", "quadrupole_coupling_size_MHz": 24.7, "highest_NQR_line_MHz": 12.3}, "S6": {"Vzz_1e21_V_per_m2": 13.5, "asymmetry": 0.18, "isotope": "33S", "quadrupole_coupling_size_MHz": 22.6, "highest_NQR_line_MHz": 11.4}}}, "ground_state": {"method": "r²SCAN", "program": "dft", "energy_above_hull_meV_per_atom": 0, "magnetic_order": "none"}, "notes_on_the_results": {"notes": ["By Löwdin's projections, As1's p orbital along the axis of Vzz holds 1.05 electrons, and the two across it 0.80 each on average; As2's p orbital along the axis of Vzz holds 1.14 electrons, and the two across it 0.82 each on average; As3's p orbital along the axis of Vzz holds 1.09 electrons, and the two across it 0.82 each on average. These counts move charge from anions to cations, so they compare only between sites with like neighbours, and to about 0.03 electron. In our tests such counts followed large changes of a gradient, but not always those of about 10%.", "Where the asymmetry is near 1, Vzz's sign and axis say little.", "The remaining notes are on the crystal's structure and ground state.", "Its volume ends 5% larger than in the measured structure from which it began, which is beyond the usual error.", "The ground state's band edges weren't searched for again with spin–orbit coupling, so its gap with that may be too wide."]}, "run_times": {"this_property": ["r²SCAN single point with electric field gradients (44 atoms, 60 k-points): 91 s on 16 vCPUs (AMD EPYC).", "r²SCAN single point (44 atoms, 60 k-points): 2.0 min on 16 vCPUs (AMD EPYC).", "Together these used 56 vCPU-minutes."]}}